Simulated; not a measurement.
{"formula": "CrMoO4F", "space_group": "P4/nmm", "property": "magnetocrystalline anisotropy and orbital moments", "method": {"name": "r²SCAN with spin–orbit coupling, in the projected form, by second variation", "program": "dft", "known_error": "On insulators with first-row d³ or high-spin d⁵ ions in our tests, it missed the measured anisotropy by up to 0.35 meV per magnetic atom. On eight of those in the DFT code, second variation missed by up to 0.13 meV, which was half of that crystal's measured value, and gave the wrong sign for one with a tiny anisotropy. r²SCAN has no unique form for spins that can tilt. On 60 random magnets with small cells, in the DFT code but with older PAW data and coarser k-meshes, the spin–orbit part in its multicollinear form, which we trust less, differed from the projected form's by a median of 21%, and had the other sign for 6. In the projected form, second variation came within 10% of self-consistent runs for 56 of the 58 of those that had both."}, "notes": ["Spin–orbit coupling is added to the collinear state by second variation. In r²SCAN the spin moments within atomic spheres are Cr ±2.35 μB. This calculation leaves out the U, so its moments and gap differ from the ground state's. Without spin–orbit coupling, and on a rough k-mesh, the gap is about 2.2 eV.", "The anisotropy is for 0 K, and includes the dipolar energy. We haven't tested the orbital moments against measurements.", "The remaining notes are on the crystal's structure and ground state.", "In our tests on oxides, the gap in r²SCAN with a U missed measured ones by 0.5 eV on average, and was about as often too wide as too narrow.", "r²SCAN+U can choose the wrong magnetic order, or give one to a crystal that really has none."], "values": {"anisotropy_constant_MJ_per_m3": -0.054, "anisotropy_energy_meV_per_magnetic_atom": -0.031, "easy_plane_at_right_angles_to": "c", "direction_is_clear_of_the_known_error": false, "orbital_moments_μB": {"spins along c": {"Cr": -0.028}, "spins along [110]": {"Cr": -0.032}}}, "structure": {"origin_choice": 2, "cell": {"a": 6.824, "c": 3.941}, "sites": [["Cr", "2c", 0.25, 0.25, 0.252], ["Mo", "2a", 0.75, 0.25, 0], ["O", "8i", 0.25, 0.5352, 0.2492], ["F", "2c", 0.25, 0.25, 0.7513]], "relaxed_in": "r²SCAN+U (U = 1 eV on Cr and 2.7 eV on Mo)", "starting_structure": "a calculated one from the Open Quantum Materials Database"}, "ground_state": {"method": "r²SCAN+U", "program": "dft", "energy_above_hull_meV_per_atom": 21, "magnetic_order": "antiferromagnetic"}, "notes_on_the_results": {"notes": ["In the calculated order, spins are opposed in all of the Cr–Cr pairs at 3.94 Å and in half at 5.21 Å. The real crystal's pattern can be another.", "The spins come out lying in the plane at right angles to c. Along c they cost 0.0308 meV per magnetic atom more, so K = −0.054 MJ/m³. K is less than semilocal functionals usually miss by in an insulator, so which direction is easier isn't settled. The order has less symmetry than the crystal, and these directions are for one of its domains.", "In meV per magnetic atom, the energy along [110] less that along c is made of −0.0149 from spin–orbit coupling in second variation and −0.0159 from the dipolar fields between the atoms (without a sample's shape). Half the change in each element's spin–orbit energy is Cr −0.0159, Mo +0.0039, O −0.0013, F −0.0015. That splits what two elements cause together equally between them, and would add up to the first part if second order were exact.", "Orbital moments are means over a site's atoms, projected on orthogonalised (Löwdin) atomic orbitals, in second variation, and positive where parallel to the atom's spin.", "The dipolar part is summed over the spin density of the run without spin–orbit coupling. It leaves out each atom's field on itself, taking an atom to be all the points that lie nearest to it. With touching spheres as the atoms, it would be −0.0150 meV per magnetic atom, in place of −0.0159.", "In its projected form, r²SCAN sees the spin density only along the direction that is being tested, so a tilt of the spins away from that direction has no exchange field.", "The finest k-mesh has 216 points, with a smearing of 0.05 eV. The directions are compared by their free energies at that smearing. The PAW data and the cutoff, of 627 eV, are the defaults of the DFT code."]}, "run_times": {"this_property": ["r²SCAN single point (28 atoms, 3×3×3 k-mesh, spin-polarised): 48 s on 4 vCPUs (Intel Xeon).", "NumPy and SciPy, dipolar sum over the spin density: 39 s on 4 vCPUs (Intel Xeon).", "r²SCAN single point with force-theorem magnetic anisotropy, continued from the converged state (28 atoms, 3×3×3 k-mesh, 6×6×6 k-mesh for the non-self-consistent bands, spin-polarised): 4.5 min on 4 vCPUs (Intel Xeon).", "Together these used 24 vCPU-minutes."]}}